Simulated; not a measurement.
{"material": "amorphous Zr₂Al₂O₇", "defect": "electrons trapped by the film itself, singly and as a closed-shell pair", "method": "These results are calculated by density functional theory, in the hybrid HSE06 unless a key names another functional. The film is modelled by 6 periodic cells, with no surface, which were chosen from 8 for a low energy and a wide gap. First the learned potential PET-MAD-S 1.6 quenched them from the melt at about 60 K/ps, with springs to keep hot anions from pairing. r²SCAN then aged each by keeping whichever of over 100 local disturbances lowered it, and r²SCAN+rVV10 relaxed it to zero stress. Plain r²SCAN then relaxed its atoms once more. Each site is one cell, with the deepest trap that was found in it at each charge. A pair can lie elsewhere than a single carrier, or switch several bonds, so U needn't be one trap's. Our plane-wave PAW DFT code relaxed each charge at fixed volume and spin, first in r²SCAN (500 eV) from distorted starts and from the neighbouring charges' structures, and then in HSE06 (450 eV) from the best of those, at Γ. Spin–orbit coupling and zero-point motion are left out. Charged cells have Kumagai and Oba's correction, and vertical levels that of Gake et al., both in our own code, with the film's dielectric constants from perturbation theory in r²SCAN, at Γ in one to three of its cells.", "known_error": "In our tests, mostly on vacancies, H and main-group guests in oxides and nitrides, a site's thermodynamic level in HSE06 moved by 0.05 eV in VASP at the same structures (root mean square), by 0.2 in a cell four times as large, and by 0.2 with 60% more starts, which moved a mean of six sites by 0.1. Most hardly moved, and a few by 1 eV or more. Those starts moved HSE06's vertical levels by 0.4 eV, and formation energies in both HSE06 and r²SCAN by 0.2, apart from two sites in Si₃N₄. Where we compared them, HSE06's gaps of such cells lay from about 1.5 eV under measured ones (SiO₂ and AlN) to about 1 over (Nb₂O₅), so whether a level near an edge is in a real film's gap isn't settled.", "check_against_measurements": "In HSE06, eleven vertical levels in amorphous oxides were 0.9 eV from measured absorption, photoemission and detrapping energies (root mean square), which misses our bar of 0.6, though an absorption also has the attraction that these leave out. The error in a change was 1.2 eV, against 2.1 for predicting none. HSE06's thermodynamic levels in two silicate glasses failed against redox potentials in melts: under 80% of pairs were in order, and changes were worse than predicting none. A melt compensates each charge and these cells don't, and the errors follow the defect's charge, by about 1 eV for each unit.", "definitions": "A level is the Fermi level at which two relaxed charges are equal in energy, whatever barrier lies between them. A vertical level keeps the atoms of its first charge, and has no attraction between electron and hole. Each method's edges are its own highest filled and lowest empty levels of the same cell with nothing added. They can be tail states, and they and the film's own traps can lie on the miscoordinated atoms that a fast quench leaves. U is the level at which a charge gains an electron less that at which it loses one. A carrier counts as spread if under about half of it lies in a sphere of 15 atoms' volume. So small a cell can't hold a shallow, hydrogen-like state. A state with no unpaired electron is spin-restricted. Each method has its own state of each charge, which is the lowest that it found, except that one with a spread carrier has to be 0.7 eV lower to count. Charges that weren't tried can be lower, as the film itself can trap further carriers. A bond is any contact within 0.45 Å of the covalent radii's sum that no third atom bridges at over 80°. An atom's spin or share is that in its Voronoi cell.", "charges_tried": ["0", "−1", "−2"], "site": "6 of 6", "the_host_cells_atoms_by_number_of_bonds_in_r2scan": {"Al": {"4": 12, "5": 7, "6": 1}, "O": {"2": 2, "3": 62, "4": 5, "5": 1}, "Zr": {"5": 2, "6": 11, "7": 6, "8": 1}}, "structure_before_relaxing_made_from_the_r2scan_host": {"lattice_angstrom": [[11.048, -0.117, -0.36], [-0.117, 11.041, 0.111], [-0.36, 0.111, 11.042]], "positions_angstrom": {"Al1": [9.02, 8.22, 4.74], "Al2": [2.65, 10.62, 2.35], "Al3": [5.67, 11.03, 6.75], "Al4": [3.94, 6.44, 6.28], "Al5": [9.62, 8.71, 8.34], "Al6": [8.91, 4.61, 0.63], "Al7": [7.13, 10.67, 3.68], "Al8": [0.46, 10.47, 6.82], "Al9": [2.37, 8.99, 0.42], "Al10": [9.7, 0.18, 9.19], "Al11": [9.42, 9.19, 0.56], "Al12": [5.94, 4.72, 7.82], "Al13": [8.61, 5.56, 3.72], "Al14": [2.95, 0.6, 6.79], "Al15": [5.96, 3.73, -0.02], "Al16": [3.17, 3.67, 6.39], "Al17": [4.29, 1.49, 4.34], "Al18": [1.43, 1.29, 10.84], "Al19": [8.94, 4.15, 6.28], "Al20": [6.25, 3.6, 3.49], "O21": [9.26, 1.82, 7.86], "O22": [4.35, 4.64, -0.03], "O23": [7.74, 8.59, 0.64], "O24": [0.22, 1.42, 3.34], "O25": [2.82, 5.28, 5.41], "O26": [0.23, 1.05, 9.61], "O27": [1.49, 5.88, 9.6], "O28": [1.78, 10.68, 0.77], "O29": [10.72, 8.59, 4.51], "O30": [8.55, 9.6, 3.78], "O31": [1.68, 7.55, 1.0], "O32": [3.62, 2.22, 7.44], "O33": [5.72, 3.59, 1.79], "O34": [7.41, 3.96, 7.15], "O35": [0.45, 3.9, 3.93], "O36": [10.13, 4.37, 7.55], "O37": [9.65, 5.37, 5.15], "O38": [1.59, 2.4, 1.07], "O39": [5.91, 9.32, 3.54], "O40": [2.02, 10.0, 6.14], "O41": [4.87, 10.57, 10.47], "O42": [3.09, 2.7, 4.82], "O43": [5.23, 8.0, 10.44], "O44": [5.68, 3.58, 9.15], "O45": [5.26, 7.21, 1.98], "O46": [4.41, 4.82, 7.06], "O47": [6.75, -0.06, 1.81], "O48": [1.39, 3.78, 6.79], "O49": [5.86, 2.08, 4.12], "O50": [8.96, 2.95, 1.48], "O51": [6.36, 1.15, 7.88], "O52": [6.65, 2.02, -0.24], "O53": [7.15, 5.06, 0.29], "O54": [8.7, 8.13, 6.46], "O55": [7.9, 3.97, 3.88], "O56": [1.0, 6.65, 3.8], "O57": [8.74, 3.92, 9.99], "O58": [5.43, 5.19, 3.74], "O59": [5.74, 6.82, 6.0], "O60": [4.36, 0.34, 5.65], "O61": [9.51, 10.76, 1.37], "O62": [3.49, 7.51, 7.73], "O63": [1.48, 9.86, 3.4], "O64": [1.16, 7.09, 6.46], "O65": [2.97, 2.02, 10.27], "O66": [9.52, 2.61, 5.52], "O67": [2.39, 8.85, 9.79], "O68": [6.97, 10.97, 5.52], "O69": [7.81, 7.06, 4.05], "O70": [10.34, 8.38, 1.8], "O71": [2.74, 4.47, 2.14], "O72": [0.64, 3.54, 9.71], "O73": [1.23, 1.02, 7.15], "O74": [7.97, 8.18, 8.98], "O75": [3.69, 7.66, 4.8], "O76": [0.21, 9.27, 8.04], "O77": [6.46, 6.23, 8.55], "O78": [0.48, 5.0, 0.7], "O79": [8.52, 1.05, 3.35], "O80": [5.72, 9.39, 7.47], "O81": [10.39, -0.08, 5.23], "O82": [10.4, 7.07, 8.55], "O83": [3.71, 9.41, 1.6], "O84": [3.69, 10.89, 8.27], "O85": [8.41, 0.96, 10.11], "O86": [9.07, 6.34, 10.84], "O87": [3.33, 1.05, 2.92], "O88": [9.8, 9.58, 10.03], "O89": [9.45, 5.4, 2.22], "O90": [9.04, 10.43, 7.76], "Zr91": [1.86, 2.72, 3.06], "Zr92": [5.63, 7.43, 3.99], "Zr93": [5.73, 9.27, 1.1], "Zr94": [1.75, 8.39, 4.85], "Zr95": [8.14, 1.14, 1.0], "Zr96": [4.26, 9.05, 9.01], "Zr97": [6.95, 7.81, 7.28], "Zr98": [9.71, 2.69, 3.41], "Zr99": [2.29, 4.18, 0.01], "Zr100": [0.23, 2.64, 8.04], "Zr101": [0.19, 6.7, 1.95], "Zr102": [4.57, 1.44, 9.24], "Zr103": [10.38, 5.26, 9.42], "Zr104": [4.54, 5.3, 1.92], "Zr105": [7.62, 2.53, 8.98], "Zr106": [0.82, 5.32, 5.46], "Zr107": [10.43, 10.3, 3.2], "Zr108": [8.82, 0.69, 6.12], "Zr109": [1.4, 7.54, 8.45], "Zr110": [7.1, 7.05, 10.41]}}, "gap_in_hse06_ev": 5.43, "gap_in_r2scan_ev": 4.22, "levels": [{"charges": "0/−1", "above_valence_edge_in_hse06_ev": 4.74, "below_conduction_edge_in_hse06_ev": 0.69, "above_valence_edge_in_r2scan_ev": 3.83}, {"charges": "−1/−2", "above_valence_edge_in_hse06_ev": 5.08, "below_conduction_edge_in_hse06_ev": 0.35, "above_valence_edge_in_r2scan_ev": 4.29}, {"charges": "0/−2", "above_valence_edge_in_hse06_ev": 4.91, "below_conduction_edge_in_hse06_ev": 0.52, "above_valence_edge_in_r2scan_ev": 4.06}], "vertical_levels": [{"from_charge": "−1", "to_charge": "0", "above_valence_edge_in_hse06_ev": 3.4, "below_conduction_edge_in_hse06_ev": 2.03}, {"from_charge": "−2", "to_charge": "−1", "above_valence_edge_in_hse06_ev": 3.83, "below_conduction_edge_in_hse06_ev": 1.6}], "u_by_charge_in_hse06_ev": {"−1": 0.34}, "states_in_hse06": [{"charge": "0", "unpaired_electrons": 0, "lowest_of_the_charges_tried_at_fermi_levels": "below 4.74 eV", "unpaired_electrons_tried_in_either_method": [0], "starts": {"HSE06": 1, "r²SCAN": 2}, "largest_force_ev_per_angstrom": 0.026}, {"charge": "−1", "unpaired_electrons": 1, "carriers": "bound", "lowest_of_the_charges_tried_at_fermi_levels": "above 4.74 eV and below 5.08 eV", "correction_included_in_hse06_ev": 0.1, "atoms_with_most_spin": [{"atom": "Zr92", "spin": 0.35, "bonds": "O at 2.04, O at 2.10, O at 2.13, O at 2.15, O at 2.24, O at 2.29 Å"}, {"atom": "Zr97", "spin": 0.28, "bonds": "O at 2.01, O at 2.01, O at 2.03, O at 2.06, O at 2.12 Å"}], "other_minima": [{"uncorrected_energy_over_this_in_hse06_ev": 0.13, "unpaired_electrons": 1}, {"uncorrected_energy_over_this_in_hse06_ev": 0.59, "unpaired_electrons": 1}, {"uncorrected_energy_over_this_in_hse06_ev": 0.91, "unpaired_electrons": 1}], "unpaired_electrons_tried_in_either_method": [1], "starts": {"HSE06": 6, "r²SCAN": 11}, "largest_force_ev_per_angstrom": 0.006, "relaxed_positions_of_atoms_that_moved_over_0.15_angstrom": {"O46": [4.29, 4.78, 7.18], "O59": [5.69, 6.6, 6.07], "Zr92": [5.67, 7.44, 4.14]}}, {"charge": "−2", "unpaired_electrons": 0, "carriers": "bound", "lowest_of_the_charges_tried_at_fermi_levels": "above 5.08 eV", "correction_included_in_hse06_ev": 0.47, "trapped_pairs": [{"what": "a pair of electrons", "mainly_on": [{"atom": "Zr97", "share": 0.24, "bonds": "O at 2.01, O at 2.04, O at 2.07, O at 2.08, O at 2.12 Å"}, {"atom": "Zr96", "share": 0.22, "bonds": "O at 2.08, O at 2.15, O at 2.15, O at 2.16, O at 2.18, O at 2.21 Å"}, {"atom": "Zr110", "share": 0.18, "bonds": "O at 2.00, O at 2.06, O at 2.12, O at 2.15, O at 2.20, O at 2.48 Å"}]}], "unpaired_electrons_tried_in_either_method": [0], "starts": {"HSE06": 1, "r²SCAN": 17}, "largest_force_ev_per_angstrom": 0.041, "relaxed_positions_of_atoms_that_moved_over_0.15_angstrom": {"O34": [7.4, 3.82, 7.09], "O43": [5.02, 7.93, 10.72], "O77": [6.63, 6.02, 8.5], "O80": [5.68, 9.43, 7.3], "Zr96": [4.46, 8.98, 9.01], "Zr97": [6.82, 7.78, 7.41], "Zr110": [6.88, 7.16, 10.27]}}]}